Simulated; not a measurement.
{"formula": "AgCo2F12", "space_group": "P-1", "property": "band gap", "method": {"name": "HSE06, without phonons or spin–orbit coupling", "program": "dft", "known_error": "In our tests on 44 magnetic insulators of 3d metals, HSE06 missed the measured gap, mostly an edge of absorption, by 0.7 eV on average, and was usually too wide."}, "notes": ["The least direct gap is taken within one spin.", "Coordinates of k are in the reciprocal axes of the conventional cell.", "The remaining notes are on the crystal's structure and ground state.", "r²SCAN+U+rVV10 can choose the wrong magnetic order, or give one to a crystal that really has none."], "caution": "The crystal's structure or ground state is in some doubt; see the notes after the results.", "values": {"band_gap_eV": 1.84, "gap_type": "between opposite spins", "valence_top_at": "zone-boundary point k = (0.5, 0, −0.5)", "conduction_bottom_at": "zone-boundary point k = (0.5, 0, −0.5)", "least_direct_gap_eV": 1.95, "least_direct_gap_at": "zone-boundary point k = (0.5, 0, −0.5)", "sizes_of_the_largest_moments_within_atomic_spheres_μB": {"Co": 3.25, "F": 0.4, "Ag": 0.37}}, "structure": {"cell": {"a": 4.77, "b": 5.219, "c": 8.527, "alpha": 75.63, "beta": 89.27, "gamma": 62.56}, "sites": [["Ag", "1a", 0, 0, 0], ["Co", "2i", 0.2184, 0.5237, 0.7142], ["F", "2i", 0.1845, 0.2503, 0.2796], ["F", "2i", 0.1989, 0.2536, 0.9435], ["F", "2i", 0.1975, 0.261, 0.6302], ["F", "2i", 0.28, 0.741, 0.8748], ["F", "2i", 0.2974, 0.7469, 0.5526], ["F", "2i", 0.3514, 0.7173, 0.2037]], "relaxed_in": "r²SCAN+U+rVV10 (U = 2.3 eV on Co)", "starting_structure": "a guess, made by putting other elements into another crystal's structure, and relaxing or resizing it with learned potentials"}, "ground_state": {"method": "r²SCAN+U+rVV10", "program": "dft", "energy_above_hull_meV_per_atom": 49, "band_gap_eV": 0.78, "magnetic_order": "ferrimagnetic", "kind_of_order_is_decided_in_this_method": false}, "notes_on_the_results": {"notes": ["The valence top is in the minority spin, and the conduction bottom in the other.", "The remaining notes are on the crystal's structure and ground state.", "The magnetic order is undecided, since the lowest states are too close to rank with confidence.", "The gap depends on the order: in r²SCAN+U+rVV10 and on the same k-points, another state, with opposed spins and no net moment, has a gap that is 0.07 eV wider."]}, "run_times": {"this_property": ["HSE06 single point with band energies (15 atoms, 48 k-points, bands at 7 k-points, spin-polarised): 45 s on 16 vCPUs (AMD EPYC)."]}}